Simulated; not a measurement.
{"subject": "BP with Ge on 3.12% of the B sites (1.3×10²¹ cm⁻³)", "series": ["Dopants on 3.12% of the B sites of BP (1.3×10²¹ cm⁻³)", "Ge on B in BP"], "host": {"name": "BP", "space_group": "F-43m", "conventional_vectors_ang": {"a": [4.536, 0.0, 0.0], "b": [0.0, 4.536, 0.0], "c": [0.0, 0.0, 4.536]}, "about": "Its lattice was relaxed beforehand in our DFT code, with r²SCAN.", "conduction_edge_at": "0.82 of the way from Γ to X", "valence_edge_at": "Γ"}, "cell": {"about": "One neutral dopant in a periodic cell with the undoped lattice, so the dopants form an ordered array, all of them substitutional, with no pairs, clusters or compensating defects. It doesn't show whether so much can be dissolved, or how much of it would be active in a real sample. In particular, one neutral dopant can't form a negative DX centre by taking another's electron.", "formula": "B31P32Ge", "nearest_dopants_apart_ang": 9.1, "vectors_ang": [[9.072, 0.0, 0.0], [0.0, 9.072, 0.0], [0.0, 0.0, 9.072]]}, "structure": {"method": "r²SCAN in VASP 6.6.1 (our patched build), on a k-mesh of 3×3×3, through Γ, with our own optimiser. PBEsol first relaxed 6 starts with no symmetry in a cell of 64 atoms: the dopant on its site, with its neighbours moved out or in, with a bond broken in either of two ways, and shaken. r²SCAN then relaxed the lowest few there, each with the symmetry that it nearly had, and the best once more with no symmetry and a bond stretched. A form with less symmetry is taken only if it's lower by about 0.03 eV. In r²SCAN, a dopant whose valence differs from the replaced atom's began with a moment, and unless one is given lost it, or was lower without it. A hybrid's own relaxation, which wasn't run, might trap a carrier that this leaves free.", "site": "B site, beside 4 P", "point_group": "-43m", "keeps_the_site's_symmetry": true, "dopant's_move_ang": 0.0, "bonds_ang": ["P 2.205", "P 2.205", "P 2.205", "P 2.205"], "the_replaced_atom's_bonds_ang": ["P 1.964", "P 1.964", "P 1.964", "P 1.964"], "atoms_near_the_dopant_ang": ["Ge 0.000 0.000 0.000", "P -1.273 1.273 -1.273", "P -1.273 -1.273 1.273", "P 1.273 1.273 1.273", "P 1.273 -1.273 -1.273", "B -0.003 2.305 2.305", "B 0.003 2.305 -2.305", "B 0.003 -2.305 2.305", "B -0.003 -2.305 -2.305", "B 2.305 -0.003 2.305", "B 2.305 0.003 -2.305", "B 2.305 2.305 -0.003", "B 2.305 -2.305 0.003", "B -2.305 0.003 2.305", "B -2.305 -0.003 -2.305", "B -2.305 2.305 0.003", "B -2.305 -2.305 -0.003", "P -1.134 1.134 3.408", "P -1.134 3.408 1.134", "P -1.134 -3.408 -1.134", "P -1.134 -1.134 -3.408", "P 1.134 1.134 -3.408", "P 1.134 3.408 -1.134", "P 1.134 -3.408 1.134", "P 1.134 -1.134 3.408", "P 3.408 1.134 -1.134", "P 3.408 -1.134 1.134", "P -3.408 1.134 1.134", "P -3.408 -1.134 -1.134"]}, "lattice_strain": {"method": "r²SCAN in VASP 6.6.1 (our patched build): the doped cell's stress, less the undoped cell's and corrected for the plane waves' cutoff and the forces left on its atoms, over the host's stiffness. This is the strain that would free the cell, to first order, averaged over the dopant's orientations. It includes the free carriers' own effect. The bands below are at the undoped lattice, and the gap's further change is the undoped host's under this strain, in r²SCAN.", "known_error": "Against measured lattices, for 17 dopants in Si, Ge, diamond, GaAs, GaSb and two oxides, the median error in the strain over the dopants' density was 0.25 Å³, or 9%, with every sign right, which passed our check. In those oxides, Nb's in SrTiO₃ was 1% too large, and Sn's in In₂O₃ 37% too small. It has no layered host.", "mean_linear_strain_percent": 0.606, "linear_strain_over_the_dopants'_density_ang3": 4.53, "gap's_further_change_eV": 0.025}, "bands": {"method": "Each method is a self-consistent run in VASP 6.6.1 (our patched build) on the structure above, with a Gaussian smearing of 0.08 eV and no spin–orbit coupling. Our own script unfolds its orbitals by projecting them on the host's Bloch states. A doped cell's band edge is where most of the weight of the host's edge state has gone, so the dopant's own states may lie in the gap beyond it. Where the dopant splits degenerate states, an edge or valley is the mean of those that fold onto one k-point of the cell. Changes are from the same cell with no dopant, and an edge's own shift is against the mean potential at the cores of the host's atoms beyond the dopant's neighbours. A share on an atom is that of the weight within all the atoms' spheres. Carriers count as free where over half of their orbital (or 35%, if that gives a whole number of them) lies on the host's few states nearest the edge, or nearly all on its nearest dozen, and the edge itself holds some. Two filled orbitals that share one such state evenly count as one. The plane waves reach 430 eV, with the PAW files B_GW, Ge_d_GW and P_GW. The undoped host's Fermi surface for that many carriers comes from fine k-meshes of its primitive cell, in the same method, at 0 K, and gives the rigid bands' values. The unfolded band's shift and slope at 4 pairs of k-points then give the values with the dopant, and those with the same carriers in a uniform background in its place. Those points lie away from the array's Bragg planes, on HSE06's surface for the nearest of 0.5, 1, 2 or 3 carriers in the cell. An ordered array also slows an orbital just by mixing in the host's states that it folds nearby, as a random alloy wouldn't. So the slope is divided by that which the same mixture of up to 14 of the nearest would have in the rigid bands. The Fermi level and the edges keep the array's repulsion between those states, except among nearly level ones, whose mean is taken. The optical mass is ne²/ε₀ωp², with ωp unscreened, so a measured plasma edge lies lower by about √ε∞. It has no enhancement by phonons. None of these functionals has the carriers' dynamical screening, which narrows a real doped crystal's gap, and only the hybrid has part of their exchange. The array folds host states near the conduction edge onto each other, and the dopant's self-consistent potential mixes them. The scattering potential is the root-mean-square matrix element between those that first become nearly level, about 0.04 eV from the edge and 0.69 Å⁻¹ apart, times the cell's volume. Where a second band is nearly level at the same wavevector, the mean includes the element with it too, which may be zero by symmetry. In the Born approximation the rate of scattering between them goes as its square. It isn't a mobility, and says nothing of scattering between other states. It's left out where the dopant mixes them strongly with further levels.", "known_error": "The masses missed our check against measured plasma energies: for 10 pairs of host and dopant, HSE06's median error was 32%, and the meta-GGAs' 19 to 34%. In HSE06, Mo in In₂O₃ got no mass, and counts as a miss. P in Ge was within 1%, Sn in In₂O₃ about 10% too light, C in GaAs 45% too heavy, and Nb in SrTiO₃ 65% too light. Two labs' masses for Al in ZnO themselves differ by a factor of 1.8. The rise of the absorption edge, or of the Fermi level over the valence edge, missed our check: for 10 donors in oxides and GaN, HSE06's was always above the measured one, by a median of 0.24 eV, or 82%, and the meta-GGAs' by 0.23 to 0.29 eV. It had the right order in 39 of the 41 pairs of one lab's samples that differ by over 0.05 eV. The gap's narrowing by carriers missed our check: for Si in β-Ga₂O₃ and Zn in GaAs, HSE06 gave only about 12% of that inferred from measurements, and the meta-GGAs about 5%. In our tests on F in ZnO and Al in Si, a cutoff of 620 eV with finer grids moved the meta-GGAs' change of gap, Fermi level and mass by at most 1%. For Al in 54 atoms of Si, a finer k-mesh moved HSE06's by 3%, 1% and under 1%. The array's shape matters. For 147 dopants in two shapes of cell, scaled to one concentration, r²SCAN's change of gap differed by a median of 0.012 eV (28% of it), and for one in ten by over 0.04 eV, or more than its own size. Between two shapes of cell, for 120 donors and acceptors in r²SCAN, the dopant's effect on the Fermi level differed by a median of 0.006 eV (2% of its depth), and for one in ten by over 0.04 eV (9%). Its effect on the mass differed by under 4% of the mass for nine in ten.", "HSE06, a screened hybrid": {"k_mesh": "2×2×2, shifted off Γ", "spin": "It was run without spin.", "outcome": "Each dopant gives 1 free electron to the host's conduction band, or 1.3×10²¹ cm⁻³.", "undoped_gap_eV": 1.963, "gap_change_eV": -0.122, "conduction_edge": {"shift_eV": -0.147, "weight_kept_percent": 97, "on_the_dopant_percent": 4.8}, "valence_edge": {"shift_eV": -0.025, "weight_kept_percent": 98, "on_the_dopant_percent": 2.0}, "free_electrons": {"with_the_dopant": {"fermi_level_above_the_conduction_edge_eV": 0.277, "fermi_level_above_the_valence_edge_eV": 2.118, "optical_mass_in_electron_masses": 0.4, "unscreened_plasma_energy_eV": 2.15}, "undoped_in_a_uniform_background": {"gap_change_eV": -0.033, "fermi_level_above_the_conduction_edge_eV": 0.312, "optical_mass_in_electron_masses": 0.406, "unscreened_plasma_energy_eV": 2.13}, "undoped_with_rigid_bands": {"fermi_level_above_the_conduction_edge_eV": 0.31, "optical_mass_in_electron_masses": 0.409, "unscreened_plasma_energy_eV": 2.13, "states_at_the_fermi_level_per_eV_cm3": 6.9e+21}}, "band_at_the_fermi_surface": {"slope_over_the_undoped_band's": 1.02, "at_each_pair_of_k_points": [1.03, 1.02, 1.02, 1.02], "with_only_the_seven_nearest_put_down_to_the_array": 1.03, "with_the_array's_own_slowing": 0.87, "weight_kept_percent": 78, "on_the_dopant_percent": 6.7, "mostly_in_its_shell": "s", "on_the_replaced_atom_when_undoped_percent": 1.2}, "scattering_potential_for_electrons_eV_ang3": 12.0}, "r²SCAN, a meta-GGA": {"k_mesh": "6×6×6, shifted off Γ", "spin": "It was run without spin.", "outcome": "Each dopant gives 1 free electron to the host's conduction band, or 1.3×10²¹ cm⁻³.", "undoped_gap_eV": 1.412, "gap_change_eV": -0.09, "conduction_edge": {"shift_eV": -0.123, "weight_kept_percent": 97, "on_the_dopant_percent": 4.4}, "valence_edge": {"shift_eV": -0.033, "weight_kept_percent": 99, "on_the_dopant_percent": 1.9}, "free_electrons": {"with_the_dopant": {"fermi_level_above_the_conduction_edge_eV": 0.279, "fermi_level_above_the_valence_edge_eV": 1.601, "optical_mass_in_electron_masses": 0.41, "unscreened_plasma_energy_eV": 2.12}, "undoped_in_a_uniform_background": {"gap_change_eV": -0.01, "fermi_level_above_the_conduction_edge_eV": 0.305, "optical_mass_in_electron_masses": 0.412, "unscreened_plasma_energy_eV": 2.12}, "undoped_with_rigid_bands": {"fermi_level_above_the_conduction_edge_eV": 0.304, "optical_mass_in_electron_masses": 0.412, "unscreened_plasma_energy_eV": 2.12, "states_at_the_fermi_level_per_eV_cm3": 6.9e+21}, "rigid_bands'_change_with_spin_orbit_coupling": {"fermi_level's_depth_eV": 0.0, "optical_mass_percent": 0}}, "band_at_the_fermi_surface": {"slope_over_the_undoped_band's": 1.0, "at_each_pair_of_k_points": [1.0, 1.0, 1.0, 1.01], "with_only_the_seven_nearest_put_down_to_the_array": 1.01, "with_the_array's_own_slowing": 0.89, "weight_kept_percent": 82, "on_the_dopant_percent": 6.1, "mostly_in_its_shell": "s", "on_the_replaced_atom_when_undoped_percent": 1.2}, "scattering_potential_for_electrons_eV_ang3": 10.0}, "TASK, a meta-GGA made for band gaps": {"k_mesh": "6×6×6, shifted off Γ", "spin": "It was run without spin.", "outcome": "Each dopant gives 1 free electron to the host's conduction band, or 1.3×10²¹ cm⁻³.", "undoped_gap_eV": 1.481, "gap_change_eV": -0.102, "conduction_edge": {"shift_eV": -0.129, "weight_kept_percent": 97, "on_the_dopant_percent": 4.6}, "valence_edge": {"shift_eV": -0.027, "weight_kept_percent": 99, "on_the_dopant_percent": 1.9}, "free_electrons": {"with_the_dopant": {"fermi_level_above_the_conduction_edge_eV": 0.288, "fermi_level_above_the_valence_edge_eV": 1.667, "optical_mass_in_electron_masses": 0.382, "unscreened_plasma_energy_eV": 2.2}, "undoped_in_a_uniform_background": {"gap_change_eV": -0.019, "fermi_level_above_the_conduction_edge_eV": 0.318, "optical_mass_in_electron_masses": 0.385, "unscreened_plasma_energy_eV": 2.19}, "undoped_with_rigid_bands": {"fermi_level_above_the_conduction_edge_eV": 0.318, "optical_mass_in_electron_masses": 0.385, "unscreened_plasma_energy_eV": 2.19, "states_at_the_fermi_level_per_eV_cm3": 6.4e+21}}, "band_at_the_fermi_surface": {"slope_over_the_undoped_band's": 1.01, "at_each_pair_of_k_points": [1.01, 1.01, 1.01, 1.01], "with_only_the_seven_nearest_put_down_to_the_array": 1.01, "with_the_array's_own_slowing": 0.89, "weight_kept_percent": 81, "on_the_dopant_percent": 6.3, "mostly_in_its_shell": "s", "on_the_replaced_atom_when_undoped_percent": 1.2}, "scattering_potential_for_electrons_eV_ang3": 10.0}, "LAK, a meta-GGA made for gaps and bonding": {"k_mesh": "6×6×6, shifted off Γ", "spin": "It was run without spin.", "outcome": "Each dopant gives 1 free electron to the host's conduction band, or 1.3×10²¹ cm⁻³.", "undoped_gap_eV": 1.768, "gap_change_eV": -0.098, "conduction_edge": {"shift_eV": -0.126, "weight_kept_percent": 97, "on_the_dopant_percent": 4.6}, "valence_edge": {"shift_eV": -0.028, "weight_kept_percent": 99, "on_the_dopant_percent": 2.0}, "free_electrons": {"with_the_dopant": {"fermi_level_above_the_conduction_edge_eV": 0.269, "fermi_level_above_the_valence_edge_eV": 1.939, "optical_mass_in_electron_masses": 0.412, "unscreened_plasma_energy_eV": 2.12}, "undoped_in_a_uniform_background": {"gap_change_eV": -0.011, "fermi_level_above_the_conduction_edge_eV": 0.297, "optical_mass_in_electron_masses": 0.415, "unscreened_plasma_energy_eV": 2.11}, "undoped_with_rigid_bands": {"fermi_level_above_the_conduction_edge_eV": 0.296, "optical_mass_in_electron_masses": 0.415, "unscreened_plasma_energy_eV": 2.11, "states_at_the_fermi_level_per_eV_cm3": 6.9e+21}}, "band_at_the_fermi_surface": {"slope_over_the_undoped_band's": 1.01, "at_each_pair_of_k_points": [1.01, 1.0, 1.0, 1.01], "with_only_the_seven_nearest_put_down_to_the_array": 1.01, "with_the_array's_own_slowing": 0.89, "weight_kept_percent": 81, "on_the_dopant_percent": 6.3, "mostly_in_its_shell": "s", "on_the_replaced_atom_when_undoped_percent": 1.2}, "scattering_potential_for_electrons_eV_ang3": 11.0}, "agreement": "The methods agree on the number of free carriers. At the undoped lattice the gap narrows in HSE06, r²SCAN, TASK and LAK. Against the rigid bands', the optical mass changes by no more than 8% in HSE06, r²SCAN, TASK and LAK."}, "run_times": ["PBEsol relaxation of a doped cell in VASP, 6 runs (64 atoms): 95 to 268 s each on 8 vCPUs (AMD EPYC, Intel Xeon).", "r²SCAN relaxation of a doped cell in VASP (64 atoms): 230 s on 16 vCPUs (AMD EPYC).", "r²SCAN relaxation of a doped cell in VASP (64 atoms): 834 s on 32 vCPUs (AMD EPYC).", "r²SCAN bands of the doped cell in VASP (64 atoms): 583 s on 16 vCPUs (Intel Xeon).", "r²SCAN stress of the doped cell in VASP (64 atoms): 519 s on 16 vCPUs (Intel Xeon).", "r²SCAN stress of the undoped cell in VASP (64 atoms): 485 s on 16 vCPUs (Intel Xeon).", "r²SCAN bands of the undoped cell in VASP (64 atoms): 479 s on 16 vCPUs (Intel Xeon).", "r²SCAN bands of the undoped cell with carriers in a uniform background in VASP (64 atoms): 377 s on 16 vCPUs (AMD EPYC).", "TASK bands of the doped cell in VASP (64 atoms): 295 s on 16 vCPUs (AMD EPYC).", "TASK bands of the undoped cell in VASP (64 atoms): 374 s on 16 vCPUs (AMD EPYC).", "TASK bands of the undoped cell with carriers in a uniform background in VASP (64 atoms): 315 s on 16 vCPUs (Intel Xeon).", "LAK bands of the doped cell in VASP (64 atoms): 364 s on 16 vCPUs (AMD EPYC).", "LAK bands of the undoped cell in VASP (64 atoms): 396 s on 16 vCPUs (AMD EPYC).", "LAK bands of the undoped cell with carriers in a uniform background in VASP (64 atoms): 490 s on 16 vCPUs (AMD EPYC).", "HSE06 bands of the doped cell in VASP (64 atoms): 1,189 s on 32 vCPUs (AMD EPYC).", "HSE06 bands of the undoped cell in VASP (64 atoms): 1,442 s on 32 vCPUs (AMD EPYC).", "HSE06 bands of the undoped cell with carriers in a uniform background in VASP (64 atoms): 822 s on 32 vCPUs (Intel Xeon)."]}